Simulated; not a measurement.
{"formula": "Na3Ga(PO4)2", "space_group": "P-1", "property": "orbital make-up of the electronic states", "method": {"name": "r²SCAN, with Löwdin's projections of the states", "program": "our DFT code", "known_error": "In our tests on 61 crystals, our DFT code and VASP agreed within 0.05 eV on a centre and 1 point on a share nine times in ten, but another choice of orbitals often changes a share by 10 to 60% of itself, and typically moves a centre by 0.1 eV, or by 0.3 for an early metal's d and 0.7 for a metal's p."}, "notes": ["Our DFT code projects the states on free atoms' orbitals, made orthogonal by Löwdin's method, and our own script averages over energy, so counts and shares are approximate.", "A shell's centre is the mean energy of the middle 80% of its filled states, over all its element's atoms, and its marks are the means around their 10% and 90% points. Its count includes its share of the bonds, so a formally empty shell has one too.", "What a shell has below the lowest energy that is counted, as in the 2s bands of N, O and F, is left out, so its count can be short.", "Energies are from the valence-band top, and states are counted down to −12 eV, or −17 for Ga 4s. A shell may have gaps between its marks, so its centre is a mean and needn't be a level. Weight in a distant band can pull a mark far out, and the centre too.", "The shares of the highest filled and the lowest empty state are means over any states that are degenerate with them. Those within 0.3 eV can differ, since a flatter band nearby can outweigh that state.", "The remaining notes are on the crystal's structure and ground state.", "The gap in r²SCAN is typically 20 to 30% too narrow, by our tests."], "caution": "Some of these results are doubtful; see the notes after them.", "structure": {"cell": {"a": 8.79, "b": 8.865, "c": 9.233, "alpha": 89.29, "beta": 70.77, "gamma": 87.86}, "sites": [["Na", "2i", 0.0575, 0.076, 0.3219], ["Na", "2i", 0.073, 0.6624, 0.3872], ["Na", "2i", 0.1016, 0.2035, 0.9117], ["Na", "2i", 0.3078, 0.4103, 0.5709], ["Na", "2i", 0.3397, 0.7482, 0.6148], ["Na", "2i", 0.3517, 0.2622, 0.1852], ["Ga", "2i", 0.2518, 0.5797, 0.0125], ["Ga", "2i", 0.4759, 0.0785, 0.7472], ["P", "2i", 0.0315, 0.6007, 0.7897], ["P", "2i", 0.2798, 0.0975, 0.5139], ["P", "2i", 0.2863, 0.9101, 0.0496], ["P", "2i", 0.4668, 0.5755, 0.2353], ["O", "2i", 0.0353, 0.5578, 0.1442], ["O", "2i", 0.0996, 0.2772, 0.1542], ["O", "2i", 0.102, 0.5847, 0.6154], ["O", "2i", 0.1124, 0.8834, 0.1428], ["O", "2i", 0.1793, 0.2197, 0.4656], ["O", "2i", 0.1747, 0.6356, 0.8464], ["O", "2i", 0.2032, 0.9451, 0.5371], ["O", "2i", 0.2971, 0.0201, 0.9142], ["O", "2i", 0.3103, 0.157, 0.6599], ["O", "2i", 0.3176, 0.5305, 0.1943], ["O", "2i", 0.374, 0.7582, 0.9815], ["O", "2i", 0.3704, 0.986, 0.1512], ["O", "2i", 0.3806, 0.4123, 0.9093], ["O", "2i", 0.4272, 0.7338, 0.3113], ["O", "2i", 0.4521, 0.0864, 0.3862], ["O", "2i", 0.4965, 0.4605, 0.3464]], "relaxed_in": "r²SCAN", "starting_structure": "a measured one from the Crystallography Open Database"}, "values": {"filled_shells": {"Ga 4s": {"electrons_per_atom": 0.5, "centre_eV": -7.13, "lower_mark_eV": -8.8, "upper_mark_eV": -3.1}, "Ga 4p": {"electrons_per_atom": 0.8, "centre_eV": -4.96, "lower_mark_eV": -7.5, "upper_mark_eV": -2.3}, "P 3p": {"electrons_per_atom": 1.1, "centre_eV": -4.71, "lower_mark_eV": -6.3, "upper_mark_eV": -2.5}, "O 2p": {"electrons_per_atom": 5.1, "centre_eV": -2.47, "lower_mark_eV": -6.0, "upper_mark_eV": -0.3}}, "shares_within_0.3_eV_of_the_valence_band_top_percent": {"O 2p": 98, "the rest": 1}, "shares_within_0.3_eV_of_the_conduction_band_bottom_percent": {"Ga 4s": 19, "O 2p": 6, "Ga 4p": 1, "the rest": 74}, "shares_of_the_highest_filled_state_percent": {"O 2p": 98, "the rest": 1}, "shares_of_the_lowest_empty_state_percent": {"Ga 4s": 18, "O 2p": 4, "the rest": 78}}, "ground_state": {"method": "r²SCAN", "program": "our DFT code", "energy_above_hull_meV_per_atom": 0, "magnetic_order": "none"}, "notes_on_the_results": {"notes": ["The rest of the states lies in shells that aren't named, such as most elements' outer s, or in no orbital, as between the atoms. At the conduction-band bottom it is so large that the named shells are a poor description. Most metals' empty p shells aren't projected on, so their neighbours' counts and shares take in part of that weight."]}, "run_times": {"this_property": ["Our DFT code, r²SCAN single point with density of states (56 atoms, 3×3×3 k-mesh, 7×7×7 k-mesh for the density of states): 4.8 min on 16 vCPUs (AMD EPYC)."]}}